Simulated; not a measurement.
{"formula": "Sr3Ta6Si4O26", "space_group": "P-62m", "property": "point defect", "of": {"defect": "W on Ta's site"}, "method": {"name": "HSE06 supercell at one k-point, with the atoms held where r²SCAN left them after a search in PBEsol, and corrected for its size", "program": "VASP 6.6.1, with our DFT code for the band gap and the permittivities, and pydefect 0.10.1 for the correction"}, "notes": ["Charges from +1 to −1 were calculated, in a supercell of 117 atoms whose images lie 11.7 Å apart. There, at one mean-value k-point, away from Γ, VASP relaxed eleven defect structures with PBEsol, and then, with r²SCAN, the best at each charge that the defect held. A relaxation stops, often at its first step in the second functional, once it is predicted to gain under 4 meV more in the first or 8 meV in the second, and that gain is counted. One that runs out of steps may have up to 50 meV left. The size correction (after Kumagai and Oba) uses a static permittivity of 30 to 71 by axis.", "Where W has a partly filled d or f shell, its levels are less sure, since its structures and spins come from semilocal functionals, and a hybrid too can misplace such a shell.", "Each charge's spin was chosen at a k-point that splits degenerate levels, and in PBEsol unless another came close there, so a higher one may be the true one. Only the nearest neighbours are listed, so longer bonds may be left out.", "In such a compound of Ta, HSE06's gap may be too wide as well as too narrow, and the levels' depths err with it.", "Spin–orbit coupling is left out, though it is strong in the 5d shell of W, so any level or spin that involves that shell is less sure.", "The remaining notes are on the crystal's structure and ground state.", "In a wide-gap oxide of Ti, V, Nb, Ta, Mo or W, the gap in r²SCAN is typically 0 to 15% below the measured edge of absorption, by our tests."], "caution": "Some of these results are doubtful; see the notes after them.", "structure": {"cell": {"a": 8.932, "c": 7.633}, "sites": [["Sr", "3f", 0.3993, 0, 0], ["Ta", "6i", 0.7616, 0, 0.255], ["Si", "4h", "1/3", "2/3", 0.2891], ["O", "2d", "1/3", "2/3", 0.5], ["O", "3f", 0.7848, 0, 0], ["O", "3g", 0.713, 0, 0.5], ["O", "6i", 0.187, 0, 0.2713], ["O", "12l", 0.1774, 0.6868, 0.2061]], "relaxed_in": "r²SCAN", "starting_structure": "a measured one from the Crystallography Open Database"}, "values": {"host_band_gap_eV": 4.71, "stable_charges": [1, 0, -1], "further_charges_may_be_stable": true, "transition_levels": [{"charges": "+1/0", "above_valence_band_eV": 3.63, "below_conduction_band_eV": 1.08}, {"charges": "0/-1", "above_valence_band_eV": 4.3, "below_conduction_band_eV": 0.41}]}, "ground_state": {"method": "r²SCAN", "program": "our DFT code", "energy_above_hull_meV_per_atom": 5, "magnetic_order": "none"}, "notes_on_the_results": {"notes": ["VASP then ran HSE06 on three of the defect's structures and on the perfect cell, with the atoms held. Those are the states that were stable in r²SCAN or might become so, with any other spin that lay lowest in PBEsol but that neither of the two could hold, and the hybrid hasn't tested any other charge. The valence-band top is the perfect cell's highest level, moved by r²SCAN's step from its k-point to the true top, and the gap of 4.7 eV is HSE06's by our DFT code. These values leave out spin–orbit coupling, which narrows the ground state's gap by 0.04 eV.", "As the Fermi level rises through the gap, the defect's charge goes from +1 to 0, then −1. (+1/0) lies 3.63 eV above the valence-band top and 1.08 eV below the conduction-band bottom. (0/−1) lies 4.30 eV above the valence-band top and 0.41 eV below the conduction-band bottom.", "Counting from the valence-band top, the study from r²SCAN's energies, in the same gap, has (+1/0) at 3.31 eV. That study's energy at a charge of 0 isn't plain r²SCAN's, whose self-interaction tends to spread a carrier. The trapped electron's energy is taken from its orbital, as calculated in the same structure without that carrier. Not all of that study's levels are settled.", "At a charge of +1, it has 6 O at 1.86 to 2.01 Å, where Ta had 6 O at 1.92 to 2.04 Å. At a charge of 0, with one unpaired electron and 83% of the atoms' spin on one W, it has 6 O at 1.84 to 2.04 Å, where Ta had 6 O at 1.92 to 2.04 Å. At a charge of −1, with two unpaired electrons and 71% of the atoms' spin on one W, it has 6 O at 1.94 to 2.03 Å, where Ta had 6 O at 1.92 to 2.04 Å.", "At a charge of −1, HSE06 leaves a force of 0.8 eV/Å, net of any in the perfect cell, on an atom, so that state might gain up to some tenths of an eV by relaxing. With self-interaction taken out, the study in r²SCAN traps an electron 1.40 eV from the conduction-band bottom, at a charge of 0. Methods can differ by half an eV or more on such a carrier, even on one structure.", "No starting structure put a second electron into the first one's distortion, so a state with two may lie lower than any here, which would deepen its level or add one."], "on_the_method": {"known_error": "Twenty donors' levels were 0.13 eV from measured ones on average, but the eight deeper than 0.1 eV were 0.3 off and the worst 1.2."}}, "run_times": {"this_property": ["Our DFT code, HSE06 single point (39 atoms, 3×3×3 k-mesh): 2.5 min on 16 vCPUs (AMD EPYC).", "Our DFT code, r²SCAN single point with band energies (39 atoms, 4×4×4 k-mesh, bands at 4 k-points): 16 s on 16 vCPUs (AMD EPYC).", "Our DFT code, r²SCAN DFPT Γ-point phonons, permittivity and Born charges with their ground state (39 atoms, 3×3×3 k-mesh, further k-points of its own for the field's response): 2.7 min on 16 vCPUs (AMD EPYC).", "pydefect, finite-size charge corrections, 21 runs: 3 to 7 s each on 4 vCPUs (AMD EPYC), summing to 74 s.", "Its runs, timed or not, include those on the perfect crystal, and the semilocal search for the defect's structures."]}}